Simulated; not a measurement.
{"material": "amorphous SiO₂/largely crystalline HfO₂ with an oxide layer of 50% Gd and 50% Sc, at 3.6×10¹⁴ cations/cm²", "family": "thinner and thicker dipole layers between amorphous silica and largely crystalline hafnia", "design": {"dopant": "Gd", "codopant": "Sc", "share": 50, "cations": 4}, "added_cations_1e14_per_cm2": {"Gd": 1.81, "Sc": 1.81}, "method": "Learned potentials made this structure. NEP89 quenched the two films, and PET-MAD relaxed them, and then, with every mass set to 25 u, melted the middle of the stack at 5000 K, held it at 3200 K for 4.5 ps, cooled it to 1400 K in 9 ps and then to 100 K, and relaxed it. r²SCAN in VASP at 420 eV (PAW, Γ point, dipole correction) then relaxed it for up to 12 steps, towards 0.12 eV/Å. Atoms tagged 0 stayed where the potentials put them, and those tagged 2 moved as one body. A threshold shift is the vacuum step of a blank, which is the same stack with a layer of HfO₂, less this stack's. The learned potential is poor for open 4f shells, so it melted Y in place of Gd, and only the DFT relaxation tells the two apart. There Gd is trivalent, with its 4f electrons held in the core, so their levels are left out of the gap. Our DFT code has no PAW file of Eu, Gd or Yb with 4f in the core, so VASP calculated these cells. The undoped ones are our DFT code's. The blank's layer has as many cations as this one. What HSE06 adds to the blank is taken from a blank with eight. No cell was tested for whether bonds still join the silica to the hafnia.", "check_against_measurements": "At this dose the method failed its check. With La, Al and Y, mean shifts from the blank were 0.165 V off, where predicting no shift gives 0.166, though the three came out in the measured order. From the stack with no layer, which wasn't the check's zero, they were 0.05 V off. The measured values were interpolated or scaled from other doses, and the other elements and quantities are unchecked at this one. Measured with Gd alone, in other stacks: about −0.35 V from a cap of unknown dose, though +0.11 V without the gate's silicon overlayer (Caraveo-Frescas et al., Applied Physics Letters, 2012). Measured with Sc alone, in other stacks: −0.05 V for a whole film of its oxide, with fixed charge taken out (Adachi et al., ECS Transactions 11(4), 157, 2007).", "limits": "There is no silicon channel, gate metal or fixed charge, and the layer was put at the interface by hand. The potentials have no explicit long-range electrostatics. PET-MAD's energies favour large dipoles more than r²SCAN's do, so it probably exaggerates differences between layers. The slab's free faces can set its gap. The melt's height is fixed by an assumed volume for each oxide, which the added thickness mostly repeats.", "note": "This is one small glass. Its step scatters from glass to glass by 0.6 to 1.2 V, depending on the layer, so only the mean of many is a prediction. A state's shares are of its weight inside VASP's PAW spheres, and another division would give other shares.", "zero_of_the_shifts": "The blank only adds HfO₂ to HfO₂, which should shift nothing, yet its vacuum step lies 0.21 ± 0.05 V from that of the stack with no layer, for an unknown cause. So the zero of these shifts is unsure by about that much, and those from the blank were mostly more negative than the measured ones. This layer's mean shift is negative from the blank and positive from the stack with no layer, so the calculation doesn't show which way it moves a threshold.", "threshold_shift_of_all_cells_V": {"mean": -0.132, "standard_error": 0.083, "cells": 128, "mean_from_the_stack_with_no_layer": 0.081}, "r2SCAN": {"vacuum_step_hafnia_less_silica_eV": -1.138, "slab_gap_eV": 4.355, "highest_filled_state_shares": {"Si": 0.0, "O": 0.9, "Hf": 0.04, "Sc": 0.01, "Gd": 0.06}, "lowest_empty_state_shares": {"Si": 0.03, "O": 0.22, "Hf": 0.52, "Sc": 0.09, "Gd": 0.14}, "threshold_shift_V": -0.043, "largest_force_left_eV_per_angstrom": 0.403, "dopants": {"Gd": {"effective_coordination_number": 4.08, "oxygen_bond_angstrom": 2.22, "share_of_its_oxygens_on_Si": 0.12, "share_of_its_oxygens_on_Hf": 1.0}, "Sc": {"effective_coordination_number": 3.72, "oxygen_bond_angstrom": 1.98, "share_of_its_oxygens_on_Si": 0.75, "share_of_its_oxygens_on_Hf": 0.38}}, "Si_O_Si_bridges": 44, "oxygens_on_one_Si": 8, "O_O_bonds": 0}, "structure_from_the_learned_potentials": {"cell_angstrom": [10.5, 10.5, 28.0], "elements": "Si O O O O O O O O O Si Si O Si O O O O O Si O O Si Si Si O O Si O O O O O Si Si Si Si O O O Si O Si O O Si O Si O O O O O O O Si Si O O Si O Si Si O O Si O O O O O Si Hf Hf O Hf Hf O O O Hf O Hf O O O O O O O O O O O Hf Hf O O O O O O O O O O O Hf O O O Hf O Hf Hf O Hf O O Hf O Hf Hf O O Hf O O Hf O O Hf Hf O Hf O O O Hf O Hf O O Hf Sc O O Gd O O Gd O O Sc", "tags": "0100100000001111101000011001101000111101010101101010101100100110000111101112121222122222222111221122211212211212121112121222111221112121111212211111111111", "positions_angstrom": [[1.001, 0.464, 6.367], [0.468, 9.302, 10.364], [0.733, 9.462, 5.74], [10.414, 1.648, 6.025], [6.518, 1.084, 15.317], [9.079, 9.995, 8.704], [3.467, 5.588, 7.579], [7.79, 6.24, 5.379], [2.524, 7.428, 5.754], [0.857, 7.606, 7.692], [3.625, 1.691, 6.83], [9.263, 5.832, 5.961], [9.504, 1.927, 12.511], [5.069, 0.76, 14.601], [8.991, 6.736, 16.678], [6.883, 2.894, 12.361], [8.434, 6.609, 11.709], [1.061, 4.887, 7.928], [1.792, 8.061, 12.282], [0.24, 6.236, 8.321], [2.949, 3.075, 7.317], [9.174, 3.035, 8.058], [0.988, 7.881, 6.089], [9.001, 5.546, 10.698], [2.701, 4.0, 11.427], [4.939, 6.402, 5.43], [7.831, 2.153, 6.0], [0.502, 1.593, 11.759], [10.335, 6.115, 9.906], [4.55, 7.909, 7.511], [5.103, 1.72, 10.45], [6.599, 3.22, 8.058], [0.977, 0.293, 7.972], [2.572, 4.368, 8.191], [8.387, 2.834, 11.682], [0.052, 10.455, 9.286], [1.852, 6.635, 13.114], [7.257, 9.112, 10.561], [10.41, 6.859, 5.369], [4.68, 9.639, 10.233], [3.802, 6.824, 6.546], [8.025, 2.292, 10.216], [9.294, 2.764, 6.435], [7.936, 4.875, 9.649], [5.089, 1.95, 6.163], [5.746, 8.49, 10.815], [2.715, 4.078, 9.797], [7.906, 3.385, 9.035], [1.047, 0.231, 12.452], [3.947, 0.714, 8.064], [1.61, 2.81, 11.986], [9.305, 6.053, 7.586], [0.16, 1.337, 10.196], [6.349, 5.993, 7.54], [2.301, 5.41, 12.092], [5.305, 2.398, 11.917], [7.565, 9.588, 9.034], [6.233, 4.165, 5.604], [0.408, 6.27, 13.721], [6.339, 5.727, 5.934], [6.504, 0.295, 8.809], [4.992, 0.486, 9.354], [0.599, 9.156, 12.017], [2.498, 0.951, 5.919], [7.126, 8.416, 8.015], [6.422, 2.822, 6.471], [9.533, 4.225, 5.709], [9.27, 4.2, 11.649], [5.606, 7.203, 9.816], [4.203, 3.593, 11.928], [4.962, 1.383, 13.108], [5.906, 7.376, 8.246], [1.849, 2.945, 18.509], [8.68, 2.941, 18.483], [5.276, 9.873, 17.15], [8.781, 7.07, 22.202], [5.298, 8.334, 18.523], [1.778, 8.324, 20.618], [3.469, 9.493, 18.962], [1.781, 0.349, 20.813], [3.53, 9.736, 21.102], [5.28, 8.324, 20.62], [7.032, 5.812, 16.444], [0.033, 5.92, 22.626], [3.53, 3.113, 22.573], [8.78, 5.597, 20.816], [0.03, 8.36, 22.575], [5.279, 3.073, 20.617], [7.026, 3.112, 22.572], [7.03, 8.362, 22.578], [3.532, 0.673, 22.626], [2.086, 4.189, 16.965], [3.506, 4.219, 19.075], [5.53, 8.006, 12.295], [3.53, 4.485, 21.102], [0.03, 9.735, 21.104], [5.34, 4.6, 16.958], [3.777, 7.104, 18.026], [0.031, 3.112, 22.571], [7.029, 0.673, 22.631], [1.781, 3.075, 20.617], [7.129, 9.537, 18.937], [10.496, 4.245, 18.704], [3.531, 5.922, 22.629], [3.003, 6.892, 14.265], [8.779, 8.324, 20.62], [5.282, 0.348, 20.812], [10.5, 0.31, 17.472], [1.711, 9.518, 17.027], [5.279, 5.599, 20.813], [1.695, 6.653, 16.686], [7.03, 9.735, 21.106], [7.843, 5.396, 14.618], [1.782, 7.069, 22.2], [5.266, 3.321, 18.521], [3.698, 1.813, 18.374], [7.174, 0.277, 17.116], [8.779, 0.348, 20.817], [5.386, 6.801, 15.615], [5.281, 1.82, 22.2], [6.9, 7.128, 18.08], [8.78, 1.82, 22.202], [5.28, 7.07, 22.202], [7.029, 5.923, 22.626], [10.472, 1.738, 18.844], [3.37, 0.253, 17.201], [8.843, 9.542, 16.958], [0.031, 0.672, 22.627], [1.781, 1.822, 22.2], [0.089, 6.945, 18.615], [10.479, 9.465, 18.97], [1.866, 7.963, 18.356], [7.029, 4.486, 21.102], [8.924, 1.586, 16.764], [0.031, 4.485, 21.101], [4.731, 9.705, 14.544], [7.045, 4.221, 19.08], [1.598, 1.535, 16.878], [8.84, 8.044, 18.379], [1.783, 5.6, 20.81], [0.109, 5.446, 16.984], [3.526, 8.363, 22.572], [8.779, 3.074, 20.618], [3.575, 5.723, 16.149], [9.106, 6.955, 13.488], [8.332, 4.185, 16.921], [3.477, 4.366, 14.78], [2.062, 2.952, 15.102], [0.036, 3.937, 15.388], [6.817, 1.84, 18.276], [8.59, 3.305, 14.995], [3.838, 1.382, 15.504], [9.816, 8.735, 12.871], [4.738, 7.879, 14.033]]}, "structure_after_r2SCAN": {"cell_angstrom": [10.5, 10.5, 28.0], "elements": "Si O O O O O O O O O Si Si O Si O O O O O Si O O Si Si Si O O Si O O O O O Si Si Si Si O O O Si O Si O O Si O Si O O O O O O O Si Si O O Si O Si Si O O Si O O O O O Si Hf Hf O Hf Hf O O O Hf O Hf O O O O O O O O O O O Hf Hf O O O O O O O O O O O Hf O O O Hf O Hf Hf O Hf O O Hf O Hf Hf O O Hf O O Hf O O Hf Hf O Hf O O O Hf O Hf O O Hf Sc O O Gd O O Gd O O Sc", "tags": "0100100000001111101000011001101000111101010101101010101100100110000111101112121222122222222111221122211212211212121112121222111221112121111212211111111111", "positions_angstrom": [[1.001, 0.464, 6.367], [0.46, 9.333, 10.35], [0.733, 9.462, 5.74], [10.414, 1.648, 6.025], [6.385, 0.982, 15.057], [9.079, 9.995, 8.704], [3.467, 5.588, 7.579], [7.79, 6.24, 5.379], [2.524, 7.428, 5.754], [0.857, 7.606, 7.692], [3.625, 1.691, 6.83], [9.263, 5.832, 5.961], [9.48, 1.931, 12.476], [4.884, 0.777, 14.424], [8.827, 6.804, 16.396], [6.853, 2.894, 12.335], [8.402, 6.651, 11.681], [1.061, 4.887, 7.928], [1.728, 8.07, 12.218], [0.24, 6.236, 8.321], [2.949, 3.075, 7.317], [9.174, 3.035, 8.058], [0.988, 7.881, 6.089], [8.979, 5.569, 10.702], [2.68, 4.033, 11.409], [4.939, 6.402, 5.43], [7.831, 2.153, 6.0], [0.484, 1.611, 11.738], [10.318, 6.112, 9.904], [4.55, 7.909, 7.511], [5.09, 1.795, 10.352], [6.599, 3.22, 8.058], [0.977, 0.293, 7.972], [2.572, 4.368, 8.191], [8.36, 2.841, 11.655], [0.043, 10.473, 9.273], [1.728, 6.652, 13.046], [7.27, 9.126, 10.562], [10.41, 6.859, 5.369], [4.692, 9.669, 10.241], [3.802, 6.824, 6.546], [8.019, 2.276, 10.2], [9.294, 2.764, 6.435], [7.932, 4.869, 9.653], [5.089, 1.95, 6.163], [5.758, 8.517, 10.817], [2.692, 4.076, 9.787], [7.906, 3.385, 9.035], [1.035, 0.259, 12.432], [3.947, 0.714, 8.064], [1.588, 2.838, 11.995], [9.305, 6.053, 7.586], [0.158, 1.368, 10.172], [6.349, 5.993, 7.54], [2.23, 5.435, 12.046], [5.271, 2.436, 11.83], [7.565, 9.588, 9.034], [6.233, 4.165, 5.604], [0.276, 6.297, 13.631], [6.339, 5.727, 5.934], [6.504, 0.295, 8.809], [4.991, 0.501, 9.338], [0.558, 9.192, 11.996], [2.498, 0.951, 5.919], [7.126, 8.416, 8.015], [6.422, 2.822, 6.471], [9.533, 4.225, 5.709], [9.222, 4.221, 11.67], [5.611, 7.224, 9.823], [4.195, 3.653, 11.877], [4.855, 1.343, 12.914], [5.906, 7.376, 8.246], [1.682, 2.965, 18.224], [8.51, 2.973, 18.209], [5.115, 9.909, 16.908], [8.61, 7.098, 21.897], [5.122, 8.361, 18.231], [1.606, 8.353, 20.312], [3.299, 9.536, 18.672], [1.609, 0.378, 20.507], [3.359, 9.765, 20.796], [5.109, 8.353, 20.314], [6.853, 5.854, 16.271], [-0.138, 5.949, 22.32], [3.359, 3.142, 22.268], [8.609, 5.626, 20.511], [-0.141, 8.388, 22.269], [5.107, 3.102, 20.311], [6.855, 3.141, 22.267], [6.858, 8.391, 22.272], [3.36, 0.702, 22.321], [1.899, 4.243, 16.715], [3.34, 4.24, 18.777], [5.565, 8.078, 12.316], [3.359, 4.514, 20.796], [-0.141, 9.763, 20.799], [5.182, 4.634, 16.727], [3.575, 7.14, 17.83], [-0.14, 3.14, 22.265], [6.858, 0.701, 22.326], [1.609, 3.103, 20.311], [6.956, 9.58, 18.658], [10.326, 4.272, 18.445], [3.36, 5.951, 22.323], [2.859, 6.911, 14.206], [8.608, 8.353, 20.314], [5.111, 0.377, 20.507], [10.337, 0.35, 17.184], [1.54, 9.555, 16.756], [5.108, 5.628, 20.508], [1.506, 6.687, 16.486], [6.858, 9.764, 20.801], [7.632, 5.479, 14.44], [1.61, 7.098, 21.894], [5.093, 3.32, 18.249], [3.514, 1.835, 18.1], [7.014, 0.295, 16.874], [8.608, 0.377, 20.512], [5.223, 6.914, 15.542], [5.11, 1.849, 21.895], [6.762, 7.172, 17.881], [8.609, 1.849, 21.896], [5.108, 7.099, 21.897], [6.857, 5.952, 22.321], [10.312, 1.764, 18.554], [3.205, 0.275, 16.926], [8.68, 9.585, 16.686], [-0.14, 0.701, 22.322], [1.61, 1.85, 21.894], [-0.111, 6.986, 18.358], [10.317, 9.498, 18.681], [1.665, 8.019, 18.097], [6.858, 4.514, 20.796], [8.743, 1.631, 16.516], [-0.14, 4.514, 20.795], [4.308, 9.773, 14.437], [6.866, 4.242, 18.792], [1.435, 1.562, 16.601], [8.677, 8.094, 18.107], [1.612, 5.628, 20.504], [-0.071, 5.485, 16.751], [3.355, 8.392, 22.266], [8.608, 3.103, 20.312], [3.395, 5.738, 16.014], [8.972, 7.063, 13.492], [8.188, 4.258, 16.703], [3.354, 4.431, 14.593], [1.927, 2.981, 14.818], [-0.145, 3.961, 15.199], [6.64, 1.882, 17.984], [8.383, 3.366, 14.747], [3.755, 1.536, 15.342], [9.759, 8.823, 12.848], [4.565, 7.938, 13.951]]}, "run_times": ["melt and quench of 2 cells with the learned potential PET-MAD, 64 runs (154 atoms): 2,725 to 5,747 s each on 4 vCPUs (AMD EPYC, Intel Xeon).", "r²SCAN relaxation in VASP, 128 runs (154 atoms): 889 to 4,118 s each on 16 vCPUs (AMD EPYC, Intel Xeon).", "HSE06 single point in VASP, 4 runs (154 atoms): 1,072 to 1,148 s each on 16 vCPUs (AMD EPYC, Intel Xeon)."]}